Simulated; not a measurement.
{"formula": "Nd5Fe2B6", "space_group": "R-3m", "property": "magnetic ground state among collinear orders", "method": {"name": "r²SCAN", "program": "our DFT code", "known_error": "On metals of V to Ni other than oxides and halides in our tests, it told rightly whether a magnet has a net moment or is an antiferromagnet in 82 of 96, made strong magnets' net moments 14% too large on average, and gave moments to 13 of 22 that have no magnetic order. Its competing phases and elements may have used one too. Put on one zero, their energies agreed within 0.13 meV per atom in nine of ten, but about one magnetic run in fifty ended in another state."}, "notes": ["The moments are spins alone, and a site's is that within a sphere whose radius is about 0.4 of its atom's shortest bond.", "A label such as Nd1 counts that element's sites, in the structure's order.", "Nd is calculated as trivalent, with its 4f electrons held in the core, so their moment and levels are left out. Its PAW file is pslibrary's, regenerated with an added f projector that was set by agreement with VASP.", "r²SCAN puts the magnetic metals Cr, Fe and Co too low in energy beside many of their compounds, so one that has been made can seem unstable, most of all where that element is among its competing phases.", "r²SCAN can give a metal moments that are too large, or that the real one lacks, and can choose the wrong order."], "caution": "Some of these results are doubtful; see the notes after them.", "structure": {"cell": {"a": 5.458, "c": 24.889}, "sites": [["Nd", "3a", 0, 0, 0], ["Nd", "6c", 0, 0, 0.2504], ["Nd", "6c", 0, 0, 0.4177], ["Fe", "6c", 0, 0, 0.1205], ["B", "18g", 0.3339, 0, 0.5]], "relaxed_in": "r²SCAN", "starting_structure": "a calculated one from the Materials Project"}, "values": {"magnetic_order_without_4f_moments": "antiferromagnetic", "kind_of_order_is_decided_in_this_method": true, "net_moment_without_4f_moments_μB_per_formula_unit": 0.0, "site_moments_without_4f_moments_μB": {"Nd1": [0.24, -0.24], "Fe": [1.73, -1.73]}, "list_of_orders": [{"order": "the ground state's order (spins opposed in 2/3 of the Fe–Fe pairs at 3.89 Å and none at 6.00 Å)", "energy_meV_per_magnetic_atom": -23}, {"order": "spins opposed in all of the Fe–Fe pairs at 3.89 Å and none at 6.00 Å", "energy_meV_per_magnetic_atom": -19.4}, {"order": "spins opposed in 1/3 of the Fe–Fe pairs at 3.89 Å and none at 6.00 Å", "energy_meV_per_magnetic_atom": -2.4}, {"order": "parallel spins", "energy_meV_per_magnetic_atom": 0}]}, "ground_state": {"method": "r²SCAN", "program": "our DFT code", "energy_above_hull_meV_per_atom": 32}, "notes_on_the_results": {"notes": ["By their coarse meshes of k-points, the list's energies can be several meV off.", "Such an estimate is often off by about 15 meV per atom. The estimate rests on a structure that a learned potential relaxed, and DFT didn't.", "Spins are opposed in 2/3 of the Fe–Fe pairs at 3.90 Å and in 2/3 at 5.46 Å. The spins form alternating (110) layers, 2.7 Å apart.", "This is the lowest state found from 14 collinear starts. The list's distances and energies, per Fe, are from rougher runs with fewer k-points, on the structure relaxed from parallel spins. With the two compared states relaxed and with the full k-points, this state lies 27 meV per Fe below parallel spins. The list leaves out further states, from +9.8 up.", "In its magnetic order, a distortion shifts atoms by up to 0.01 Å, which is averaged out in the structure that is given."]}}